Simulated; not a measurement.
{"material": "amorphous Ge₄₅Se₅₅", "nominal_atomic_percent": {"Ge": 45.0, "Se": 55.0}, "how_its_cells_were_made": "A learned potential (a NEP) cooled 6 melts of about 100 atoms (starting temperature 1200 K) at 0.7 K/ps, under 0.3 GPa, and another, PET-MAD, annealed them. VASP, in r²SCAN+rVV10 without spin, then relaxed each glass's atoms and volume at 0 K. The melts were cooled under a load, which was chosen to bring six trial glasses near their measured densities. So fast a quench leaves more disorder than a real glass has, and the composition may really crystallise or unmix.", "cell": "Number 5 of 6. One cell's values scatter about the glass's.", "atoms_in_the_cell": {"Ge": 45, "Se": 55}, "structure": {"method": "A learned potential's quench, last relaxed in r²SCAN+rVV10 by our DFT code.", "cubic_cell_side_angstrom": 14.008, "positions_angstrom": {"Ge": [[2.7, 7.41, 10.23], [11.56, 2.67, 11.23], [10.77, 6.35, 11.42], [7.67, 3.64, 1.29], [2.04, 9.59, 0.53], [9.09, 2.75, 10.85], [4.54, 1.78, 3.9], [2.2, 4.05, 1.39], [13.31, 1.55, 9.84], [12.29, 7.3, 7.68], [4.3, 5.75, 7.52], [0.06, 3.07, 4.02], [7.86, 1.27, 7.99], [6.97, 4.47, 8.91], [3.82, 1.93, 10.54], [5.87, 8.97, 0.7], [6.37, 7.16, 10.47], [2.99, 1.9, 0.52], [8.93, 8.77, 13.21], [12.12, 6.7, 3.79], [4.11, 9.58, 8.04], [10.45, 8.49, 9.98], [12.61, 12.81, 2.07], [6.41, 13.39, 11.05], [3.41, 4.06, 3.65], [3.51, 10.89, 3.56], [5.97, 10.76, 3.85], [10.01, 11.07, 5.08], [6.8, 4.29, 4.93], [9.06, 11.79, 2.68], [0.51, 7.82, 11.6], [12.12, 10.44, 10.36], [0.11, 5.26, 9.92], [10.84, 13.44, 7.82], [3.66, 12.83, 9.08], [12.52, 9.87, 2.76], [9.81, 0.42, 13.94], [0.72, 8.83, 2.47], [10.63, 4.66, 3.74], [4.49, 13.87, 5.73], [0.25, 12.9, 7.88], [8.58, 10.99, 0.3], [13.72, 1.1, 1.52], [6.87, 12.94, 6.51], [4.44, 5.16, 12.69]], "Se": [[5.89, 3.29, 6.88], [1.62, 4.42, 5.22], [13.66, 8.77, 9.26], [8.82, 5.56, 5.09], [12.27, 5.06, 8.33], [13.9, 6.66, 2.16], [6.55, 6.89, 7.89], [1.24, 0.61, 13.66], [2.43, 8.84, 4.15], [3.78, 13.49, 11.37], [3.79, 7.92, 0.44], [6.37, 1.7, 10.05], [12.62, 4.78, 11.99], [6.22, 11.1, 13.76], [11.87, 3.0, 4.94], [5.94, 12.08, 8.87], [10.13, 3.83, 1.61], [12.0, 11.34, 7.95], [12.49, 1.17, 7.6], [9.78, 13.56, 5.72], [6.91, 12.83, 3.1], [3.18, 0.69, 7.67], [3.78, 5.21, 10.17], [2.48, 7.62, 7.81], [4.38, 0.53, 1.86], [1.07, 3.07, 9.49], [7.78, 1.57, 13.88], [7.03, 2.33, 3.61], [6.85, 10.45, 5.99], [9.55, 12.42, 12.68], [11.88, 1.28, 13.19], [8.8, 5.08, 11.72], [11.03, 7.74, 13.4], [1.25, 10.11, 12.41], [9.21, 3.42, 8.38], [2.04, 5.28, 13.36], [13.84, 3.7, 1.67], [2.81, 11.66, 1.4], [10.29, 13.92, 2.27], [2.71, 12.34, 5.22], [11.98, 10.87, 0.69], [10.06, 8.06, 7.66], [4.66, 2.62, 12.91], [6.93, 8.87, 2.83], [12.46, 11.64, 4.35], [2.16, 11.04, 8.88], [13.45, 7.54, 5.62], [10.65, 8.45, 3.16], [0.24, 13.45, 10.31], [8.27, 9.14, 10.83], [0.99, 0.95, 3.71], [7.2, 7.24, 13.76], [4.57, 9.0, 10.53], [5.09, 5.75, 4.06], [9.4, 13.88, 9.6]]}}, "density": {"method": "The volume that VASP's r²SCAN+rVV10 gave after the learned potential's quench.", "known_error": "It was about 4% under the measured density in 32 chalcogenide glasses and films.", "g_per_cm3": 4.6}, "thermal_conductivity": {"method": "Calculated by the harmonic theory of Allen and Feldman, in r²SCAN+rVV10 without spin, by our plane-wave PAW DFT code. That relaxed the cell's atoms again at its volume, to 0.003 eV/Å, and found its force constants by perturbation theory, at 300 eV and Γ. They were interpolated to 4×4×4 wavevectors, with the long-ranged forces of the Born charges. A mode's diffusivity sums its couplings to the others by the heat flux, and we gave that sum's delta function a Gaussian's standard deviation of 0.42 meV, which is four spacings of the lower half of the modes. The modes have Bose–Einstein statistics, and the structure is frozen at every temperature. Anharmonicity, the long free paths of sound waves, any electrons' heat and a film's interfaces are left out.", "known_error": "It usually reads low, and it failed its check on changes. For about 35 chalcogenide glasses and films at room temperature, it gave a median of about 0.75 of the measured value, and 0.6 to 1.15 for eight in ten. Most bulk selenides read about 0.7, as did Ge₂Sb₂Te₅, the best-measured film, while one laboratory's films and two Te-rich glasses mostly read high. It followed the changes among bulk Ge–Ga–Se glasses, but among like tellurides it did worse than assuming none. Other temperatures are unchecked, and many such glasses soften or crystallise below 600 K.", "at_300_k_w_per_m_k": 0.192, "along_x_y_and_z_at_300_k_w_per_m_k": [0.208, 0.204, 0.165], "by_temperature_w_per_m_k": {"100 K": 0.17, "150 K": 0.182, "200 K": 0.188, "250 K": 0.191, "300 K": 0.192, "400 K": 0.194, "500 K": 0.195, "600 K": 0.195}}, "dielectric_response": {"method": "Perturbation theory in r²SCAN+rVV10 by our DFT code, on one shifted k-point, with the ions' part from the harmonic modes at Γ. One soft mode can dominate that part in a cell.", "known_error": "These weren't checked against measurements, and defect levels in a quenched cell's gap can inflate them. In 99 chalcogenide cells the electronic constant was a median 6% above that of a method in VASP, and the static one 9%. In this cell, the program warned that the k-points may be too few for this response.", "electronic_dielectric_constant": 9.65, "static_dielectric_constant": 17.6, "mean_born_charges_e": {"Ge": 2.19, "Se": -1.8}}, "run_times": ["r²SCAN+rVV10 relaxation, perturbation theory with a field and Allen–Feldman sums in our DFT code (100 atoms): 930 s on 16 vCPUs (AMD EPYC)."]}